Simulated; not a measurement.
{"formula": "CaIr2Ge2", "space_group": "I4/mmm", "property": "plasma frequency and Fermi velocity", "method": {"name": "r²SCAN", "program": "The DFT code and BoltzTraP2 26.3.1", "known_error": "In our tests on 28 metals, its plasma frequencies missed the measured ones by 13% in the median and were mostly too high, most of all in the magnets Fe and FeSn, at 1.7 and 2.6 times the measured."}, "notes": ["BoltzTraP2 interpolated the bands from 210 irreducible k-points. The sums over the Fermi surface are at 300 K, without spin–orbit coupling. The plasma frequency is Drude's, unscreened. All electrons are taken to have one mean free path λ, which isn't calculated. Correlations that make electrons heavier are left out."], "structure": {"cell": {"a": 4.16, "c": 10.357}, "sites": [["Ca", "2a", 0, 0, 0], ["Ir", "4d", 0, 0.5, 0.25], ["Ge", "4e", 0, 0, 0.375]], "relaxed_in": "r²SCAN", "starting_structure": "a calculated one from the Materials Project"}, "values": {"plasma_frequency_eV": 4.34, "rms_fermi_velocity_1e5_m_per_s": 7.2, "resistivity_times_mean_free_path_1e-16_ohm_m2": 19.1, "lowest_plasma_frequency_eV": 3.85, "highest_plasma_frequency_eV": 5.18, "resistivity_times_mean_free_path_along_best_axis_1e-16_ohm_m2": 14.4, "resistivity_times_mean_free_path_along_worst_axis_1e-16_ohm_m2": 22.9}, "ground_state": {"method": "r²SCAN", "program": "dft", "energy_above_hull_meV_per_atom": 0, "magnetic_order": "none"}, "notes_on_the_results": {"notes": ["The plasma frequency is 3.85 eV in the ab plane and 5.18 along c, with a root mean square of 4.34.", "The resistivity times λ is 22.9 × 10⁻¹⁶ Ω m² in the ab plane and 14.4 along c, with a harmonic mean of 19.1."]}, "run_times": {"this_property": ["r²SCAN single point with band energies, 3 runs (5 atoms, 512 k-points): from 9 s (bands at 89 k-points) to 13 s (bands at 320 k-points) on 4 vCPUs, summing to 34 s.", "BoltzTraP2, band interpolation and Boltzmann transport, 2 runs (5 atoms, 4 bands): 6 s (210 irreducible k-points) and 8 s (89 irreducible k-points) on 4 vCPUs (AMD EPYC).", "Together these used 3.2 vCPU-minutes."]}}